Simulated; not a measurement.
{"formula": "Cs4Ni3F10", "space_group": "Cmce", "property": "lattice thermal conductivity", "of": {"temperature_K": 600}, "method": {"name": "the phonons' Boltzmann equation with three-phonon, four-phonon and isotope scattering but none by spins, and wave-like tunnelling between branches, on forces from r²SCAN+U", "program": "The DFT code, phono3py 4.13 and FourPhonon 1.3, with our own scripts for the force constants", "known_error": "In our tests near 300 K, some in PBEsol, crystals that were too anharmonic for this method or had imaginary modes came out at 0.3 to 4 times the measured value."}, "notes": ["The forces are those of the antiferromagnetic state that was calculated, at 0 K. Heat that the spins carry is left out, and so is their scattering of phonons. That scattering would lower the lattice's part, above all where the spins are disordered. In our test at 300 K, MnF₂, MnO and MnTe, and NiO and Fe₂O₃ with a U, came out at 0.7 to 1.4 times their measured conductivities, but Cr₂O₃ at 3.4 times.", "An element's sites are numbered in the order in which the structure lists them.", "Wavevectors q are in the reciprocal axes of the conventional cell.", "The remaining notes are on the crystal's structure and ground state.", "In our tests on five chlorides and bromides, the gap in r²SCAN with a U was up to 1.5 eV too narrow. We have tested no fluoride, whose gap may be several eV too narrow.", "r²SCAN+U can choose the wrong magnetic order, or give one to a crystal that really has none."], "caution": "Some of these results are doubtful; see the notes after them.", "values": {"conductivity_W_per_m_K": null}, "structure": {"cell": {"a": 6.146, "b": 14.472, "c": 13.717}, "sites": [["Cs", "8f", 0, 0.0467, 0.3609], ["Cs", "8f", 0, 0.2457, 0.1123], ["Ni", "4a", 0, 0, 0], ["Ni", "8f", 0, 0.1172, 0.8461], ["F", "8e", 0.25, 0.3883, 0.25], ["F", "8f", 0, 0.0264, 0.1437], ["F", "8f", 0, 0.2489, 0.3507], ["F", "16g", 0.2135, 0.0987, 0.9612]], "relaxed_in": "r²SCAN+U (U = 2.4 eV on Ni)", "starting_structure": "a measured one from the Crystallography Open Database"}, "ground_state": {"method": "r²SCAN+U", "program": "dft", "energy_above_hull_meV_per_atom": 0, "magnetic_order": "antiferromagnetic"}, "notes_on_the_results": {"notes": ["The conductivity isn't settled, since in displacements as large as thermal motion's at 600 K the cubic forces are 37.6% of the harmonic ones, and we trust force constants of the lattice at rest only up to 30%. The fitted force constants give no imaginary phonon.", "Its phonons' widths are on average 11.3% of their frequencies, where we trust this perturbation theory only up to 8%. Without four-phonon scattering, whose calculated rates are unsure once they are so high, the mean width would be 7.2%. The solution itself came to 0.65 W/(m K), as a mean over directions. That and the figures below may be far off, and count as no values. In our tests, crystals that were too anharmonic mostly came out at 0.4 to 0.9 times their measured conductivities, but CuI at 4 times. The force constants were fitted to the forces in 44 randomly displaced supercells, with Born charges found by perturbation theory with PBEsol+U, on the crystal as relaxed in that, with a U of 6.2 eV on Ni.", "By direction, the solution came to 0.72 W/(m K) along a, 0.51 along b and 0.72 along c.", "The heat capacity is 2.24 MJ/(m³ K). In displacements as large as classical thermal motion's, the cubic forces are 38% of the harmonic ones. The strongest bonds set that figure, which says little of a loosely held atom. Over all the modes, most of which carry little heat, the phonons' widths are on average 11.3% of their frequencies, and would be 7.2% without four-phonon scattering. Four-phonon collisions make 22% of the scattering of those that carry the heat.", "Half of the heat is carried by phonons below 33 cm⁻¹, and nine tenths below 192, in a spectrum that reaches 483 and whose widest gap runs from 293 to 321. Half is carried by free paths of over 5.6 nm, in modes that hold 0.63% of the heat capacity. Half is carried by phonons that are faster than 1.7 km/s, and half by those that live longer than 3.4 ps. These medians follow whichever modes still carry the heat, so more scattering can raise them.", "By frequency, in steps of 50 cm⁻¹ from zero, the shares of the heat are 69, 14, 4, 3, 4 and 3%, with 3% above 300. By branch, counted from the lowest at each wavevector, the first 6 carry 18, 24, 16, 4, 6 and 1%, and the other 96 together 30%.", "These are the 8 modes with the largest shares of the heat on this mesh of 162 wavevectors, each with its number of equivalent wavevectors, its frequency, speed and lifetime, and their joint share: branch 3 at q = (1/9, 0, 0), ×2, 22 cm⁻¹, 3.6 km/s, 13 ps, 6.3%; branch 3 at q = (0, 1/3, 0), ×2, 27 cm⁻¹, 3.4 km/s, 5.6 ps, 3.5%; branch 3 at q = (1/9, 1/3, 0), ×4, 34 cm⁻¹, 3.2 km/s, 3.8 ps, 3.3%; branch 2 at q = (1/9, 0, 0), ×2, 13 cm⁻¹, 2.0 km/s, 20 ps, 3.1%; branch 1 at q = (1/9, 0, 0), ×2, 10 cm⁻¹, 1.8 km/s, 23 ps, 2.7%; branch 5 at q = (1/9, 0, 1/3), ×4, 37 cm⁻¹, 2.7 km/s, 3.8 ps, 2.6%; branch 2 at q = (1/9, 1/3, 0), ×4, 19 cm⁻¹, 1.9 km/s, 8.0 ps, 2.5%; branch 2 at q = (0, 1/3, 0), ×2, 13 cm⁻¹, 1.7 km/s, 16 ps, 2.4%. The modes nearest Γ also stand for the longer waves that the mesh misses, so their shares, and those of the lowest frequencies, depend on the mesh. The four-phonon rates are sampled at random, so the lifetime and share of a mode that is scattered mostly that way can be far off.", "It would be 16% higher without four-phonon scattering, the same with one isotope of each element, and the same by relaxation times, which treat every collision as resisting the flow. Tunnelling between modes gives 52% of it, or 0.34 W/(m K), which is left out of the shares of the heat above. Our own correction for the longest sound waves, which phono3py's mesh samples poorly, gives 7% of the conductivity. In grains of 100 nm, whose walls scatter every phonon, it is 0.62 W/(m K), or 95% as much. That includes 0.34 W/(m K) of tunnelling, which was calculated again with the walls' scattering added to the modes' widths. Of the heat in those grains, tunnelling aside, half is carried below 34 cm⁻¹ and nine tenths below 208, and the lowest three branches carry 54%. With tunnelling, the conductivity within such a grain is 0.66 W/(m K) along a, 0.49 along b and 0.71 along c. Tunnelling isn't calculated again for the mean values without four-phonon scattering and with one isotope of each element, but is held at 0.34 W/(m K).", "By the fitted force constants, the lowest optical mode at Γ is 36 cm⁻¹, moving the atoms mostly along b, with 70% of its kinetic energy on Cs (35% on Cs1 and 35% on Cs2), 17% on F and 14% on Ni; and the lowest mode of the waves that double the cell, at q = (0, 0, 1/2), is 20 cm⁻¹, moving the atoms mostly along b, with 62% of its kinetic energy on Cs (33% on Cs2 and 28% on Cs1), 21% on F and 18% on Ni (12% on Ni2). Under 40 cm⁻¹ the fit can be off by tens of cm⁻¹, and can hide a weak instability. A mode can be low because its atoms are heavy, so these shares needn't show which atom is held most loosely.", "At 600 K its phonons are strongly damped. Heat then also shifts their frequencies, which is left out, and can change the value by a third or more.", "A separate calculation of its harmonic spectrum, by frozen waves, found no imaginary mode at its own wavevectors."]}, "run_times": {"this_property": ["Drawing of randomly displaced supercells: 2 s on 4 vCPUs (AMD EPYC).", "r²SCAN+U single point, 48 runs (spin-polarised): from 18 s (102 atoms, 2 k-points) to 5.0 min (170 atoms, 4 k-points) on 16 vCPUs, summing to 63 min.", "PBEsol+U single point (34 atoms, 16 k-points, spin-polarised): 34 s on 4 vCPUs (Intel Xeon).", "PBEsol+U single point (34 atoms, 80 k-points, spin-polarised): 41 s on 16 vCPUs (Intel Xeon).", "PBEsol+U relaxation (34 atoms, 16 k-points, spin-polarised, 5 steps): 41 s on 16 vCPUs (Intel Xeon).", "PBEsol+U single point with band energies, 3 runs (34 atoms, 80 k-points, spin-polarised): from 52 s (bands at 21 k-points) to 3.6 min (bands at 105 k-points) on 16 vCPUs (Intel Xeon), summing to 6.7 min.", "PBEsol+U DFPT permittivity and Born charges with their ground state (34 atoms, 16 k-points, further k-points of its own for the field's response, spin-polarised): 2.5 min on 16 vCPUs (Intel Xeon).", "phono3py and FourPhonon, phonon Boltzmann transport with three-phonon scattering and randomly sampled four-phonon processes, after a fit of force constants to given forces (34 atoms, 162 three-phonon q-points): 5.7 min on 16 vCPUs (AMD EPYC).", "Together these used 21 vCPU-hours."]}}